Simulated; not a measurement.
{"formula": "Co2PdTe6", "space_group": "P-31m", "property": "band gap", "method": {"name": "HSE06, without phonons or spin–orbit coupling, but for the values that name the coupling", "program": "dft", "known_error": "In our tests HSE06 closed several narrow gaps, of up to 0.3 eV, and an optical one of 0.75 eV. A zero can also be false where the real crystal has a lower symmetry."}, "notes": ["The calculation keeps the crystal's symmetry, so it could miss a gap that needs orbitals or charges to order, or atoms to pair."], "values": {"band_gap_eV": 0.0, "band_gap_with_spin_orbit_eV": 0.0}, "structure": {"cell": {"a": 6.702, "c": 5.344}, "sites": [["Co", "2c", "1/3", "2/3", 0], ["Pd", "1a", 0, 0, 0], ["Te", "6k", 0.3501, 0, 0.2464]], "relaxed_in": "r²SCAN+rVV10", "starting_structure": "a calculated one from the Alexandria database"}, "ground_state": {"method": "r²SCAN+rVV10", "program": "dft", "energy_above_hull_meV_per_atom": 7, "band_gap_eV": 0.0, "band_gap_with_spin_orbit_eV": 0.0, "magnetic_order": "none"}, "notes_on_the_results": {"notes": ["When HSE06 is made self-consistent with spin–orbit coupling, there is still no gap."]}, "run_times": {"this_property": ["HSE06 single point with band energies (9 atoms, 80 k-points, bands at 8 k-points): 42 s on 16 vCPUs (AMD EPYC).", "HSE06 single point (9 atoms, 80 k-points): 20 s on 16 vCPUs (AMD EPYC).", "r²SCAN+SOC single point with band energies (9 atoms, 150 k-points, with a search for the band edges over many further k-points): 13 s on 16 vCPUs (AMD EPYC).", "HSE06+SOC single point with band energies (9 atoms, 80 k-points, bands at 4 k-points): 3.2 min on 32 vCPUs (AMD EPYC).", "r²SCAN single point, 2 runs (9 atoms): 8 s (80 k-points) and 23 s (576 k-points) on 4 vCPUs (AMD EPYC).", "r²SCAN single point with band energies (9 atoms, 288 k-points, bands at 138 k-points): 11 s on 16 vCPUs (AMD EPYC).", "Together these used 2.1 vCPU-hours."]}}